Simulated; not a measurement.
{"formula": "Mg4P6ON12", "space_group": "I-43m", "property": "Seebeck coefficient against doping and temperature", "of": {"carriers": "holes"}, "method": {"name": "Boltzmann equation at a constant relaxation time, on r²SCAN's bands with spin–orbit coupling", "program": "The DFT code and BoltzTraP2 26.3.1", "known_error": "In our only tests with gaps over 1 eV in r²SCAN, on three oxides and TiCoSb, whose gaps reach 2.2 eV, it fell short of all 14 measured coefficients, typically by a third."}, "notes": ["BoltzTraP2 interpolated the bands from 71 k-points that symmetry leaves distinct, and misses further points near the edges by about 1 meV.", "Each mass is that of one parabolic band with as many holes and the same conductivity or Seebeck coefficient.", "While one sign of carrier conducts, the coefficient depends on how the relaxation time changes with energy, and not on its length. The second set of values has scattering in proportion to the density of states, which in doped crystals missed measurements by more, nearly always falling short, and sometimes had the wrong sign.", "Doping only moves the Fermi level in the static crystal's bands, which is crude at 10²¹ per cm³. Phonon drag and polarons are left out, and whether the crystal can be so doped or so heated isn't calculated.", "The remaining notes are on the crystal's structure and ground state.", "The gap in r²SCAN is typically 20 to 30% too narrow, by our tests."], "caution": "Some of these results are doubtful; see the notes after them.", "values": {"net_doping_per_cm3": [1e+18, 1e+19, 1e+20, 1e+21], "seebeck_coefficient_microvolt_per_K": {"300 K": [787, 589, 391, 196], "600 K": [836, 638, 439, 239], "900 K": [857, 659, 460, 260]}, "seebeck_coefficient_with_scattering_by_density_of_states_microvolt_per_K": {"300 K": [765, 567, 370, 188], "600 K": [847, 649, 451, 255], "900 K": [884, 686, 487, 290]}, "conductivity_over_relaxation_time_1e18_per_ohm_m_s": {"300 K": [0.0073, 0.073, 0.73, 6.9], "600 K": [0.0059, 0.059, 0.59, 5.7], "900 K": [0.0051, 0.051, 0.5, 4.9]}, "fermi_level_below_the_valence_band_top_eV": {"300 K": [-0.18, -0.12, -0.06, 0.01], "600 K": [-0.41, -0.29, -0.17, -0.04], "900 K": [-0.65, -0.47, -0.29, -0.1]}, "conductivity_mass_in_electron_masses": {"300 K": [3.8, 3.8, 3.9, 4.1], "600 K": [4.8, 4.8, 4.8, 5.0], "900 K": [5.6, 5.6, 5.6, 5.8]}, "seebeck_mass_in_electron_masses": {"300 K": [9.7, 9.7, 9.7, 9.2], "600 K": [7.1, 7.1, 7.1, 6.7], "900 K": [5.6, 5.6, 5.6, 5.3]}, "highest_power_factor_over_relaxation_time_1e10_W_per_m_K2_s": {"300 K": 26, "600 K": 33, "900 K": 33}, "doping_at_that_power_factor_per_cm3": {"300 K": 1e+21, "600 K": 1e+21, "900 K": 1e+21}, "seebeck_coefficient_at_that_power_factor_microvolt_per_K": {"300 K": 196, "600 K": 239, "900 K": 260}, "gap_of_these_bands_eV": 4.39}, "structure": {"cell": {"a": 8.091}, "sites": [["Mg", "8c", 0.1487, 0.1487, 0.1487], ["P", "12d", 0.25, 0.5, 0], ["O", "2a", 0, 0, 0], ["N", "24g", 0.139, 0.139, 0.4056]], "relaxed_in": "r²SCAN", "starting_structure": "a guess, made by putting other elements into another crystal's structure, and relaxing or resizing it with learned potentials"}, "ground_state": {"method": "r²SCAN", "program": "dft", "energy_above_hull_meV_per_atom": 0, "magnetic_order": "none"}, "notes_on_the_results": {"notes": ["The bands have a gap of 4.39 eV, against a gap of 4.39 eV without spin–orbit coupling.", "Within 0.3 eV of their top, the valence bands have maxima at N (6 valleys), at P (2 valleys, 0.03 eV lower), at H (one valley, 0.06 eV lower) and at Γ (one valley, 0.24 eV lower). Valleys with a barrier of under 15 meV between them count as one.", "The highest power factor is sought among the dopings of 10¹⁷ to 10²¹ per cm³ that give the coefficient the carriers' own sign, and leave the Fermi level within 0.5 eV of the gap. At 300, 600 and 900 K it is still rising at one of those limits."]}, "run_times": {"this_property": ["r²SCAN+SOC single point with band energies, 3 runs (23 atoms, 32 k-points): from 9 s (bands at 2 k-points) to 56 s (bands at 89 k-points) on 16 vCPUs (AMD EPYC), summing to 83 s.", "BoltzTraP2, band interpolation and Boltzmann transport (23 atoms, 20 bands, 71 irreducible k-points): 9 s on 4 vCPUs (AMD EPYC).", "BoltzTraP2, band interpolation and search for valleys (23 atoms, 20 bands, 71 irreducible k-points): 3 s on 4 vCPUs (AMD EPYC).", "Together these used 23 vCPU-minutes."]}}